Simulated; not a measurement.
{"formula": "TiNb2", "space_group": "I4/mmm", "property": "relaxed structure and formation energy", "method": {"name": "r²SCAN", "program": "dft", "known_error": "On alloys and other crystals with few anions or none in our tests, it missed measured formation enthalpies by 0.05 eV per atom and volumes by 1.5% on average. Its competing phases and elements may have used any of our builds. Put on one zero, their energies agreed within 0.13 meV per atom in nine of ten, but about one magnetic run in fifty ended in another state."}, "notes": ["A learned potential took the relaxation's first steps, and DFT finished it. No distortion of lower symmetry was looked for, except any that an order of spins or orbitals brings, so the crystal may be unstable against one.", "The hull is built from a list of measured and predicted phases of these elements, in the same method. Most of those were relaxed by a learned potential and then loosely by DFT, which in a few left the potential's cell as it was.", "In our tests the cohesive energies of 22 transition metals missed by 0.4 eV per atom on average, and a compound carries its elements' errors in proportion.", "The states at the Fermi level are averaged over about 0.1 eV.", "The formation energy is relative to ω-Ti (lower in r²SCAN than its usual form) and bcc Nb.", "Our list of phases has no other structure of this formula, so none was compared."], "values": {"formation_energy_eV_per_atom": 0.055, "energy_above_hull_meV_per_atom": 55, "cohesive_energy_eV_per_atom": 5.79, "band_gap_eV": 0.0, "states_at_fermi_level_per_eV_per_atom": 1.88, "unenhanced_sommerfeld_coefficient_mJ_per_K2_per_mol_of_atoms": 4.43, "density_g_per_cm3": 7.32, "volume_Å3_per_atom": 17.68, "magnetic_order": "none", "dimensions_of_bonding": 3, "is_polar": false, "nearest_neighbours_Å": {"Nb–Nb": 2.79, "Ti–Nb": 2.87}, "neighbours": {"Ti": "10 Nb (8 at 2.87 and 2 at 3.18 Å) and 4 Ti at 3.31 Å", "Nb": "9 Nb (4 at 2.79, 4 at 3.31 and 1 at 3.33 Å) and 5 Ti (4 at 2.87 and 1 at 3.18 Å)"}, "lowest_mixture_of_other_formulas": [{"formula": "Nb", "share_of_atoms": 0.667}, {"formula": "Ti", "share_of_atoms": 0.333}], "energy_above_that_mixture_meV_per_atom": 55}, "structure": {"cell": {"a": 3.308, "c": 9.693}, "sites": [["Ti", "2a", 0, 0, 0], ["Nb", "4e", 0, 0, 0.3282]], "relaxed_in": "r²SCAN", "before_relaxation": {"source": "a calculated one from the Alexandria database", "space_group": "I4/mmm", "cell": {"a": 3.313, "c": 9.734}, "sites": [["Ti", "2a", 0, 0, 0], ["Nb", "4e", 0, 0, 0.3297]]}}, "notes_on_the_results": {"notes": ["The relaxed crystal is itself among the listed phases, one from Alexandria.", "No lower state came from starting with parallel or opposed spins."]}, "run_times": {"relaxation_and_ground_state": ["The learned potential PET-MAD, first guess at the structure, which DFT may not use (3 atoms): 12 s on 4 vCPUs (AMD EPYC).", "r²SCAN single point, 14 runs: from 5 s (3 atoms, 576 k-points, light settings) to 24 s (6 atoms, 288 k-points, spin-polarised, light settings) on 4 vCPUs, summing to 2.4 min.", "r²SCAN relaxation (3 atoms, 800 k-points, 6 steps): 11 s on 4 vCPUs (AMD EPYC).", "r²SCAN relaxation (3 atoms, 4,000 k-points, 4 steps): 8 s on 16 vCPUs (AMD EPYC).", "r²SCAN single point with band energies (3 atoms, 800 k-points, bands at 348 k-points): 10 s on 4 vCPUs (Intel Xeon).", "Together these used 14 vCPU-minutes."]}}